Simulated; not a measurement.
{"material": "Zn(0001) on ZrO₂(100) (polar orthorhombic hafnia structure)", "family": "metal films on oxides and halides", "design": {"metal": "Zn(0001)", "substrate": "o-ZrO2(100)"}, "interface": "Zn(0001) on ZrO₂(100) (polar orthorhombic hafnia structure)", "metal_structure": "hcp", "model": "A clean film on a clean face, at 0 K. It is strained to a common cell with at least six of its atoms to a layer, and never to a smaller one or a multiple of that, even where the two lattices match, so it usually meets the face at many different sites. The work of adhesion is the work to part them, or twice the metal's surface energy if that is less. The contact angle follows from it by the Young–Dupré equation.", "method": "r²SCAN+rVV10 with PAW at 450 eV, in the DFT code. The learned potential PET-MAD searched for the face's reconstruction and the film's placing, and DFT relaxed the lowest that it found, with the ceramic's lower half held and the film's outer layers rigid. There is no dipole correction. Each material's crystal and surface energy, and an insulator's band edges, were calculated once beforehand, and aren't among this design's timed runs.", "check_against_measurements": {"summary": "The work of adhesion was compared with published wetting, mostly read at second hand (Harding 1970, Ogino 1973, Li 1992, Gladkikh 2015, and others). Nearly all is of liquid drops, whose works were divided by 0.78, the median ratio of the liquids' measured tensions to the calculated surface energies. On 46 pairs, changes were 0.73 J/m² off, against 0.84 for predicting none, but changes of substrate alone were no better than predicting none, and Fe, Co and Ni on silica came out about 1 J/m² too low. So the least change is supported only for a change of metal. A single contact angle, fitted to all pairs, does better, at 0.60. Pairs that reacted in the laboratory were left out, though some are allowed here, such as Ti on MgO. The angle was not scored, and the height and the barrier are unchecked. Three pairs that were found later, on Y₂O₃ and BaTiO₃, were missed by 0.4 to 0.6 J/m², and leave those figures nearly as they are. Only 16 of the listed crystals were compared, so the rest are unchecked, as are films of Sb, Bi and compounds.", "properties": {"work of adhesion": {"bar": "missed, with an error in a change of 0.73 J/m² where at most 0.45 was allowed, and 73% of signs right where 80% were needed", "least_change_taken_as_resolved": "0.8 J/m²"}}, "failed": {"a work of adhesion's change between two substrates": "an error in a change of 0.68 J/m², against a bar of 0.45 and 0.60 for predicting no change"}}, "warnings": ["A barrier below about 1 eV may be no barrier at all, since r²SCAN's Fermi level stops near its own conduction edge, which lies up to 0.8 eV below HSE06's."], "work_of_adhesion_J_per_m2": 0.51, "work_to_part_J_per_m2": 0.51, "work_to_part_before_sides_relax_J_per_m2": 0.72, "work_to_part_by_PET_MAD_J_per_m2": 0.46, "given_back_as_sides_relax_J_per_m2": {"film": 0.16, "ceramic": 0.05}, "contact_angle_degrees": 96, "metal_surface_energy_J_per_m2": 0.58, "ceramic_surface_energy_mean_of_both_faces_J_per_m2": 1.82, "first_layer_above_highest_ceramic_atom_angstrom": 2.24, "first_layer_to_nearest_ceramic_atom": {"Zn–O": {"least_angstrom": 2.15, "mean_angstrom": 2.76, "film_atoms": 13, "film_atoms_near_the_least": 5, "near_means_within_angstrom": 0.35}, "Zn–Zr": {"least_angstrom": 3.12, "mean_angstrom": 3.56, "film_atoms": 13, "film_atoms_near_the_least": 5, "near_means_within_angstrom": 0.35}}, "in_the_top_angstrom_of_a_cell_of_the_bare_face": "2 O and 1 Zr", "area_angstrom2": 77.2, "film_principal_strains": [0.058, -0.054], "angle_as_laid_between_film_shortest_in_plane_bond_and_face_shortest_repeat_degrees": 8.2, "k_mesh": [4, 3, 1], "electron_barrier_with_HSE06_edges_eV": 0.99, "ceramic_HSE06_gap_on_its_mesh_eV": 5.52, "barrier_range_over_the_middle_atoms_eV": 0.21, "barrier_definition": "The bulk's HSE06 conduction edge, lined up on the electrostatic potential at the slab's middle atoms, less the slab's r²SCAN+rVV10 Fermi level. The range is the span of those atoms' line-ups. That span is between single sites of a thin, relaxed slab, and isn't the mean's error. In 173 test designs the innermost atoms alone moved the mean by at most about 0.25 eV.", "bulk_HSE06_and_r2SCAN_edges_seconds_on_16_CPUs": 137, "crystals": ["ZrO₂ is indexed in Pca21, with a = 5.271 Å, b = 5.061 Å, c = 5.084 Å, as DFT relaxed it. It started from the Materials Project's entry mp-556605, which PET-MAD relaxed first."], "structure_relaxed_by_PET_MAD": {"cell_angstrom": [[-5.061, 5.084, 0.0], [-10.123, -5.084, 0.0], [0.0, 0.0, 30.829]], "elements": ["O", "O", "O", "O", "O", "O", "Zr", "Zr", "Zr", "Zr", "Zr", "Zr", "O", "O", "O", "O", "O", "O", "O", "O", "O", "O", "O", "O", "Zr", "Zr", "Zr", "Zr", "Zr", "Zr", "O", "O", "O", "O", "O", "O", "O", "O", "O", "O", "O", "O", "Zr", "Zr", "Zr", "Zr", "Zr", "Zr", "O", "O", "O", "O", "O", "O", "O", "O", "O", "O", "O", "O", "Zr", "Zr", "Zr", "Zr", "Zr", "Zr", "O", "O", "O", "O", "O", "O", "Zn", "Zn", "Zn", "Zn", "Zn", "Zn", "Zn", "Zn", "Zn", "Zn", "Zn", "Zn", "Zn", "Zn", "Zn", "Zn", "Zn", "Zn", "Zn", "Zn", "Zn", "Zn", "Zn", "Zn", "Zn", "Zn", "Zn", "Zn", "Zn", "Zn", "Zn", "Zn", "Zn", "Zn", "Zn", "Zn", "Zn", "Zn", "Zn", "Zn", "Zn", "Zn", "Zn", "Zn", "Zn", "Zn", "Zn", "Zn", "Zn", "Zn", "Zn", "Zn"], "positions_angstrom": [[-5.031, 1.287, 5.5], [-10.093, -3.797, 5.5], [-10.093, 1.287, 5.5], [-2.561, -1.082, 5.714], [-12.684, -1.082, 5.714], [-7.622, -1.082, 5.714], [-8.908, 2.564, 6.45], [-3.847, 2.564, 6.45], [-8.908, -2.521, 6.45], [-1.223, 0.098, 6.616], [-11.346, 0.098, 6.616], [-6.284, 0.098, 6.616], [-7.37, 1.661, 7.29], [-2.308, 1.661, 7.29], [-7.37, -3.423, 7.29], [-4.948, -1.228, 7.591], [-4.948, 3.856, 7.591], [-10.01, -1.228, 7.591], [-10.007, 1.322, 8.09], [-4.946, 1.322, 8.09], [-10.007, -3.762, 8.09], [-2.267, -0.784, 8.458], [-12.39, -0.784, 8.458], [-7.329, -0.784, 8.458], [-6.279, 2.582, 9.055], [-11.341, -2.502, 9.055], [-6.279, -2.502, 9.055], [-3.898, 0.035, 9.337], [-14.02, 0.035, 9.337], [-8.959, 0.035, 9.337], [-7.946, 1.831, 9.902], [-2.884, 1.831, 9.902], [-7.946, -3.253, 9.902], [-5.254, 3.814, 10.425], [-10.316, -1.271, 10.425], [-5.254, -1.271, 10.425], [-5.254, 1.271, 10.615], [-10.316, -3.813, 10.615], [-10.316, 1.271, 10.615], [-2.867, -0.752, 11.147], [-12.993, -0.746, 11.14], [-7.924, -0.75, 11.148], [-8.949, 2.557, 11.654], [-3.88, 2.56, 11.66], [-8.945, -2.528, 11.653], [-1.198, 0.02, 11.957], [-11.326, 0.02, 11.95], [-6.252, 0.011, 11.953], [-7.33, 1.729, 12.594], [-2.258, 1.736, 12.594], [-7.322, -3.332, 12.595], [-4.943, -1.265, 12.985], [-4.958, 3.818, 12.973], [-10.001, -1.254, 12.962], [-10.012, 1.268, 13.437], [-4.948, 1.26, 13.445], [-9.985, -3.82, 13.47], [-2.29, -0.855, 13.797], [-12.418, -0.872, 13.767], [-7.349, -0.857, 13.81], [-6.318, 2.586, 14.332], [-11.336, -2.479, 14.361], [-6.295, -2.489, 14.348], [-3.862, -0.003, 14.617], [-13.984, -0.052, 14.622], [-8.964, -0.047, 14.585], [-7.744, 1.521, 15.338], [-2.606, 1.5, 15.327], [-7.574, -3.676, 15.345], [-4.999, 3.603, 15.526], [-10.08, -1.37, 15.533], [-5.056, -1.348, 15.58], [-17.195, -1.027, 18.175], [-19.851, -0.677, 17.545], [-12.841, 0.751, 17.373], [-15.546, 1.022, 18.062], [-18.145, 1.345, 17.41], [-20.67, 1.734, 18.308], [-8.026, 1.879, 17.306], [-11.454, 2.53, 18.407], [-14.007, 3.02, 18.225], [-16.774, 3.441, 18.195], [-14.339, -1.294, 17.475], [-12.302, 4.907, 18.464], [-9.987, 0.372, 18.263], [-15.405, -0.723, 20.041], [-18.226, -0.344, 20.691], [-11.261, 1.063, 20.611], [-14.043, 1.332, 20.52], [-16.761, 1.68, 20.5], [-19.371, 2.046, 20.642], [-16.99, -2.646, 20.648], [-9.25, 2.781, 19.555], [-12.53, 3.33, 20.706], [-15.282, 3.735, 20.499], [-12.847, -0.984, 20.649], [-20.816, -0.025, 20.526], [-8.593, 0.592, 20.733], [-16.932, -1.115, 22.959], [-19.657, -0.724, 22.959], [-12.649, 0.449, 22.959], [-15.374, 0.84, 22.959], [-18.1, 1.231, 22.959], [-20.825, 1.622, 22.959], [-8.366, 2.014, 22.959], [-11.092, 2.405, 22.959], [-13.817, 2.796, 22.959], [-16.542, 3.187, 22.959], [-14.206, -1.506, 22.959], [-12.26, 4.751, 22.959], [-9.924, 0.058, 22.959], [-15.504, -0.594, 25.329], [-18.23, -0.203, 25.329], [-11.222, 0.971, 25.329], [-13.947, 1.362, 25.329], [-16.672, 1.753, 25.329], [-19.398, 2.144, 25.329], [-17.062, -2.549, 25.329], [-9.664, 2.926, 25.329], [-12.39, 3.317, 25.329], [-15.115, 3.708, 25.329], [-12.779, -0.985, 25.329], [-20.955, 0.188, 25.329], [-8.496, 0.58, 25.329]]}, "structure_relaxed_by_DFT": {"cell_angstrom": [[-5.061, 5.084, 0.0], [-10.123, -5.084, 0.0], [0.0, 0.0, 30.829]], "elements": ["O", "O", "O", "O", "O", "O", "Zr", "Zr", "Zr", "Zr", "Zr", "Zr", "O", "O", "O", "O", "O", "O", "O", "O", "O", "O", "O", "O", "Zr", "Zr", "Zr", "Zr", "Zr", "Zr", "O", "O", "O", "O", "O", "O", "O", "O", "O", "O", "O", "O", "Zr", "Zr", "Zr", "Zr", "Zr", "Zr", "O", "O", "O", "O", "O", "O", "O", "O", "O", "O", "O", "O", "Zr", "Zr", "Zr", "Zr", "Zr", "Zr", "O", "O", "O", "O", "O", "O", "Zn", "Zn", "Zn", "Zn", "Zn", "Zn", "Zn", "Zn", "Zn", "Zn", "Zn", "Zn", "Zn", "Zn", "Zn", "Zn", "Zn", "Zn", "Zn", "Zn", "Zn", "Zn", "Zn", "Zn", "Zn", "Zn", "Zn", "Zn", "Zn", "Zn", "Zn", "Zn", "Zn", "Zn", "Zn", "Zn", "Zn", "Zn", "Zn", "Zn", "Zn", "Zn", "Zn", "Zn", "Zn", "Zn", "Zn", "Zn", "Zn", "Zn", "Zn", "Zn"], "positions_angstrom": [[-5.031, 1.287, 5.5], [-10.093, -3.797, 5.5], [-10.093, 1.287, 5.5], [-2.561, -1.082, 5.714], [-12.684, -1.082, 5.714], [-7.622, -1.082, 5.714], [-8.908, 2.564, 6.45], [-3.847, 2.564, 6.45], [-8.908, -2.521, 6.45], [-1.223, 0.098, 6.616], [-11.346, 0.098, 6.616], [-6.284, 0.098, 6.616], [-7.37, 1.661, 7.29], [-2.308, 1.661, 7.29], [-7.37, -3.423, 7.29], [-4.948, -1.228, 7.591], [-4.948, 3.856, 7.591], [-10.01, -1.228, 7.591], [-10.007, 1.322, 8.09], [-4.946, 1.322, 8.09], [-10.007, -3.762, 8.09], [-2.267, -0.784, 8.458], [-12.39, -0.784, 8.458], [-7.329, -0.784, 8.458], [-6.279, 2.582, 9.055], [-11.341, -2.502, 9.055], [-6.279, -2.502, 9.055], [-3.898, 0.035, 9.337], [-14.02, 0.035, 9.337], [-8.959, 0.035, 9.337], [-7.946, 1.831, 9.902], [-2.884, 1.831, 9.902], [-7.946, -3.253, 9.902], [-5.254, 3.814, 10.425], [-10.316, -1.271, 10.425], [-5.254, -1.271, 10.425], [-5.254, 1.271, 10.615], [-10.316, -3.813, 10.615], [-10.316, 1.271, 10.615], [-2.874, -0.743, 11.116], [-12.995, -0.736, 11.11], [-7.932, -0.739, 11.119], [-8.962, 2.562, 11.692], [-3.894, 2.568, 11.695], [-8.959, -2.52, 11.692], [-1.217, 0.026, 11.974], [-11.339, 0.029, 11.979], [-6.274, 0.023, 11.981], [-7.313, 1.764, 12.556], [-2.255, 1.754, 12.562], [-7.312, -3.308, 12.567], [-4.942, -1.244, 12.958], [-4.95, 3.845, 12.944], [-10.0, -1.235, 12.948], [-10.005, 1.282, 13.43], [-4.945, 1.278, 13.427], [-9.988, -3.8, 13.443], [-2.279, -0.839, 13.764], [-12.422, -0.871, 13.729], [-7.353, -0.838, 13.789], [-6.297, 2.612, 14.358], [-11.327, -2.461, 14.376], [-6.279, -2.464, 14.385], [-3.85, 0.012, 14.614], [-13.97, -0.023, 14.615], [-8.941, -0.003, 14.631], [-7.745, 1.569, 15.274], [-2.602, 1.504, 15.287], [-7.578, -3.679, 15.295], [-4.95, 3.618, 15.485], [-10.084, -1.365, 15.516], [-5.025, -1.336, 15.533], [-17.017, -1.048, 17.974], [-19.665, -0.744, 17.606], [-12.727, 0.613, 17.408], [-15.451, 0.964, 17.886], [-18.101, 1.311, 17.411], [-20.758, 1.647, 17.994], [-8.199, 1.998, 17.33], [-11.272, 2.519, 18.07], [-13.92, 2.94, 17.912], [-16.686, 3.35, 17.999], [-14.302, -1.392, 17.519], [-12.294, 4.837, 18.029], [-9.995, 0.292, 17.943], [-15.529, -0.538, 20.18], [-18.284, -0.15, 20.3], [-11.284, 1.046, 20.307], [-13.996, 1.427, 20.228], [-16.757, 1.807, 20.244], [-19.405, 2.203, 20.209], [-17.095, -2.507, 20.282], [-9.644, 2.948, 20.027], [-12.45, 3.379, 20.364], [-15.195, 3.783, 20.201], [-12.846, -0.907, 20.318], [-20.954, 0.226, 20.274], [-8.523, 0.626, 20.313], [-16.96, -1.038, 22.582], [-19.685, -0.647, 22.582], [-12.677, 0.526, 22.582], [-15.403, 0.917, 22.582], [-18.128, 1.308, 22.582], [-20.853, 1.699, 22.582], [-8.395, 2.09, 22.582], [-11.12, 2.482, 22.582], [-13.845, 2.873, 22.582], [-16.571, 3.264, 22.582], [-14.235, -1.429, 22.582], [-12.288, 4.828, 22.582], [-9.952, 0.135, 22.582], [-15.532, -0.517, 24.952], [-18.258, -0.126, 24.952], [-11.25, 1.048, 24.952], [-13.975, 1.439, 24.952], [-16.7, 1.83, 24.952], [-19.426, 2.221, 24.952], [-17.09, -2.472, 24.952], [-9.692, 3.003, 24.952], [-12.418, 3.394, 24.952], [-15.143, 3.785, 24.952], [-12.807, -0.908, 24.952], [-20.983, 0.265, 24.952], [-8.524, 0.656, 24.952]]}, "run_times": ["search of a film's placings with PET-MAD (124 atoms): 107 s on 16 vCPUs (AMD EPYC).", "r²SCAN+rVV10 relaxation of a slab, 5 runs (52 to 124 atoms): 80 to 939 s each on 16 vCPUs (AMD EPYC).", "r²SCAN+rVV10 levels of a slab (124 atoms): 124 s on 16 vCPUs (AMD EPYC)."]}